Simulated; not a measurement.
{"formula": "KZnF3", "space_group": "Pm-3m", "property": "the electronic and static permittivities, Born charges and optical vibrations at Γ", "method": {"name": "the dielectric response, starting from the crystal as relaxed in HSE06+D3", "program": "our DFT code", "run_in": "HSE06+D3", "as_run": ["Our DFT code calculated the response to a field and the vibrations at Γ by perturbation theory in HSE06+D3, for the relaxed crystal."], "by_quantity": ["birefringence: HSE06+D3, of the electrons alone, at long wavelengths; in size", "refractive index: HSE06+D3, of the electrons alone, at long wavelengths"], "in_general": "Perturbation theory gives the electronic permittivity and, except in most magnets, the Born charges. Where it can't take the ground state's functional, another stands in. Harmonic vibrations give the ions' part. Against measurements, r²SCAN's electronic permittivity was typically 5% off (HSE06's 2%), at worst 31% high or 66% low, and the top frequency 3%. Across 120 crystals, r²SCAN's static permittivity was typically 4% off below 20, and 21% above. Our DFT code gives the electrons' response and force constants. A repeat uses VASP. Our own scripts take slopes where runs give only forces or Berry phases, impose symmetry and sum rules, find the modes, and apply Gonze and Lee's formulas."}, "notes": ["Our DFT code calculated the response to a field and the vibrations at Γ by perturbation theory in HSE06+D3, for the relaxed crystal."], "structure": {"cell": {"a": 4.041}, "sites": [["K", "1a", 0, 0, 0], ["Zn", "1b", 0.5, 0.5, 0.5], ["F", "3c", 0, 0.5, 0.5]], "relaxed_in": "HSE06+D3", "starting_structure": "a measured one from the Crystallography Open Database"}, "values": {"electronic_permittivity": 2.19, "static_permittivity": 8.5, "refractive_index": 1.479, "birefringence": 0, "lowest_optical_vibration_at_Γ_in_cm⁻¹": 131, "highest_vibration_at_Γ_without_the_longitudinal_shift_in_cm⁻¹": 431, "highest_vibration_at_Γ_with_the_longitudinal_shift_in_cm⁻¹": 504}, "notes_on_the_results": {"notes": ["Electronic permittivity ε∞, with the ions held: 2.19. Well below the gap and above the vibrations, the mean gives a refractive index of 1.479.", "Born charges in e, as means over directions: K +1.19, Zn +2.31, F −1.17 (principal values −1.68, −0.91 and −0.91).", "Static permittivity, with the ions free and the cell held: 8.51. Of the 6.32 that the ions add to the mean, 3.41 comes from the vibration at 190 cm⁻¹ (kinetic energy 61% F and 39% Zn), 2.38 from that at 131 cm⁻¹ (76% K, 13% F and 11% Zn) and 0.53 from that at 431 cm⁻¹ (91% F). The polar vibrations' mean frequency, weighted by what each adds and taken over inverse squares, is 164 cm⁻¹.", "Optical vibrations at Γ, without the longitudinal shift, in cm⁻¹: 131* (×3), 157 (×3), 190* (×3), 431* (×3). Those marked * are infrared-active. The lowest one's kinetic energy is 76% K, 13% F and 11% Zn, and the highest one's 91% F. With the field that a long polar wave brings, the highest frequency in any direction is 504 cm⁻¹, and that vibration's kinetic energy is 80% F and 18% Zn."]}, "run_times": {"this_calculation": ["Our DFT code, HSE06+D3 DFPT Γ-point phonons with their ground state (5 atoms, 128 k-points): 67 s on 16 vCPUs (Intel Xeon).", "Our DFT code, HSE06 single point (5 atoms, 54 k-points): 4 s on 16 vCPUs (Intel Xeon).", "Our DFT code, HSE06 DFPT permittivity and Born charges with their ground state (5 atoms, 54 k-points, 96-point k-mesh for the field's response in a reduced basis, 360-point k-mesh for the sum of the electric susceptibility, 3×3×3 k-mesh for the exact exchange in that response): 63 s on 16 vCPUs (AMD EPYC).", "Together these used 36 vCPU-minutes."]}}